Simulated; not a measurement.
{"formula": "LaPt2Ga2", "space_group": "I4/mmm", "property": "relaxed structure and formation energy", "method": {"name": "r²SCAN", "program": "our DFT code", "known_error": "On alloys and other crystals with few anions or none in our tests, it missed measured formation enthalpies by 0.05 eV per atom and volumes by 1.5% on average. Its competing phases and elements may have used any of our builds. Put on one zero, their energies agreed within 0.13 meV per atom in nine of ten, but about one magnetic run in fifty ended in another state."}, "notes": ["A learned potential took the relaxation's first steps, and DFT finished it. No distortion of lower symmetry was looked for, except any that an order of spins or orbitals brings, so the crystal may be unstable against one.", "The values with spin–orbit coupling rest on a further run, with no atom moved. All the others leave it out. In our tests on six compounds, our DFT code and VASP differed by 0.01 eV per atom on average in the coupling's effect on the formation energy.", "The hull is built from a list of measured and predicted phases of these elements, in the same method. Most of those were relaxed by a learned potential and then loosely by DFT, which in a few left the potential's cell as it was.", "In our tests the cohesive energies of 22 transition metals missed by 0.4 eV per atom on average, and a compound carries its elements' errors in proportion.", "The states at the Fermi level are averaged over about 0.1 eV.", "The formation energy is relative to double hcp La, fcc Pt and α-Ga."], "values": {"formation_energy_eV_per_atom": -0.987, "energy_above_hull_meV_per_atom": 87, "cohesive_energy_eV_per_atom": 5.18, "band_gap_eV": 0.0, "states_at_fermi_level_per_eV_per_atom": 0.64, "unenhanced_sommerfeld_coefficient_mJ_per_K2_per_mol_of_atoms": 1.5, "density_g_per_cm3": 11.35, "volume_Å3_per_atom": 19.56, "magnetic_order": "none", "formation_energy_with_spin_orbit_eV_per_atom": -0.967, "band_gap_with_spin_orbit_eV": 0.0, "states_at_fermi_level_with_spin_orbit_per_eV_per_atom": 0.65, "dimensions_of_bonding": 3, "is_polar": false, "nearest_neighbours_Å": {"Pt–Ga": 2.52, "La–Ga": 3.34}, "neighbours": {"La": "8 Ga at 3.34 Å and 8 Pt at 3.37 Å", "Pt": "4 Ga at 2.52 Å, 4 Pt at 3.08 Å and 4 La at 3.37 Å [distorted cuboctahedron]", "Ga": "4 Pt at 2.52 Å, 1 Ga at 2.60 Å and 4 La at 3.34 Å"}, "lowest_mixture_of_other_formulas": [{"formula": "La2Pt3Ga5", "space_group": "Ibam", "share_of_atoms": 0.5, "formation_energy_eV_per_atom": -1.019, "structure_is_from": "Alexandria"}, {"formula": "LaPt3Ga2", "space_group": "P6/mmm", "share_of_atoms": 0.3, "formation_energy_eV_per_atom": -1.013, "structure_is_from": "the Materials Project"}, {"formula": "LaPt2Ga", "space_group": "Pnma", "share_of_atoms": 0.2, "formation_energy_eV_per_atom": -1.121, "structure_is_from": "Alexandria"}], "energy_above_that_mixture_meV_per_atom": 51}, "structure": {"cell": {"a": 4.356, "c": 10.307}, "sites": [["La", "2a", 0, 0, 0], ["Pt", "4d", 0, 0.5, 0.25], ["Ga", "4e", 0, 0, 0.3738]], "relaxed_in": "r²SCAN", "before_relaxation": {"source": "a calculated one from the Alexandria database", "space_group": "I4/mmm", "cell": {"a": 4.381, "c": 10.398}, "sites": [["La", "2a", 0, 0, 0], ["Pt", "4d", 0, 0.5, 0.25], ["Ga", "4e", 0, 0, 0.3753]]}}, "notes_on_the_results": {"notes": ["The crystal lies 87 meV per atom above another structure of this formula, one built by analogy with a form of LaPd₂Ga₂, in space group P4/nmm. That structure has a formation energy of −1.074 eV per atom and 19.5 Å³ per atom, and is listed with 10 atoms in its primitive cell. On its own mesh of k-points, that structure's gap is zero in r²SCAN.", "No lower state came from starting with parallel or opposed spins."]}, "run_times": {"relaxation_and_ground_state": ["The learned potential PET-MAD, first guess at the structure, which DFT may not use (5 atoms): 15 s on 4 vCPUs (Intel Xeon).", "Our DFT code, r²SCAN single point, 13 runs: from 6 s (5 atoms, 392 k-points, light settings) to 23 s (10 atoms, 216 k-points, spin-polarised, light settings) on 4 vCPUs (Intel Xeon), summing to 2.7 min.", "Our DFT code, r²SCAN relaxation, 2 runs (5 atoms): 18 s (400 k-points, 7 steps) and 22 s (864 k-points, 6 steps) on 4 vCPUs (Intel Xeon).", "Our DFT code, r²SCAN single point with band energies (5 atoms, 512 k-points, bands at 199 k-points): 13 s on 4 vCPUs (Intel Xeon).", "Our DFT code, r²SCAN single point with density of states (5 atoms, 243 k-points, 1,944-point k-mesh for the density of states): 13 s on 4 vCPUs (Intel Xeon).", "Our DFT code, r²SCAN+SOC single point with density of states (5 atoms, 243 k-points, 1,944-point k-mesh for the density of states): 13 s on 16 vCPUs (Intel Xeon).", "Together these used 20 vCPU-minutes."]}}